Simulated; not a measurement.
{"formula": "Mg4Te3Se", "space_group": "R3m", "property": "band gap under pressure", "method": {"name": "r²SCAN+rVV10, from cells of slightly less and more volume with the shape and atoms relaxed, at 0 K", "program": "dft", "known_error": "In our tests of r²SCAN on nine mostly stiff crystals without moments, the gap's dE/d ln V was on average 1.0 eV from the measured one and its dE/dP 7 meV per GPa, though a soft crystal's error per GPa can be many times that."}, "notes": ["The slopes leave out spin–orbit coupling, which can change them.", "The remaining notes are on the crystal's structure and ground state.", "The gap in r²SCAN+rVV10 is typically 20 to 30% too narrow, by our tests.", "With spin–orbit coupling a gap in r²SCAN+rVV10 is usually too narrow, so it needn't be nearer the real one than the gap without."], "caution": "The crystal's structure or ground state is in some doubt; see the notes after the results.", "structure": {"cell": {"a": 4.46, "c": 43.801}, "sites": [["Mg", "3a", 0, 0, 0], ["Mg", "3a", 0, 0, 0.247], ["Mg", "3a", 0, 0, 0.4941], ["Mg", "3a", 0, 0, 0.741], ["Te", "3a", 0, 0, 0.1835], ["Te", "3a", 0, 0, 0.4305], ["Te", "3a", 0, 0, 0.9364], ["Se", "3a", 0, 0, 0.6824]], "relaxed_in": "r²SCAN+rVV10", "starting_structure": "a calculated one from the Alexandria database"}, "values": {"gap_slope_with_pressure_meV_per_GPa": 69.5, "gap_slope_with_log_volume_eV": -2.84, "least_direct_gap_slope_with_log_volume_eV": -2.84, "hydrostatic_bulk_modulus_GPa": 40.8}, "ground_state": {"method": "r²SCAN+rVV10", "program": "dft", "energy_above_hull_meV_per_atom": 26, "band_gap_eV": 2.57, "band_gap_with_spin_orbit_eV": 2.31, "magnetic_order": "none"}, "notes_on_the_results": {"notes": ["With 2% less and more volume (steps of 0.02 in ln V), and the shape and atoms relaxed, the pressure changes by +0.85 and −0.78 GPa, which is a bulk modulus of 40.8 GPa. Each 1% of volume changes a by 0.34% and c by 0.32%.", "The r²SCAN+rVV10 gap changes by +56 meV when squeezed and by −57 meV when stretched, so dE/d ln V is −2.84 eV and dE/dP is 69.5 meV per GPa.", "The gap stays direct, so the least direct gap has nearly the same slope.", "The remaining notes are on the crystal's structure and ground state.", "Another structure of this formula, one from the Materials Project in space group P-4m2, lies 7 meV per atom below the crystal."]}, "run_times": {"this_property": ["r²SCAN+rVV10 relaxation in a fixed cell, 5 runs (8 atoms, 169 k-points): from 6 s (1 step) to 13 s (3 steps) on 16 vCPUs (AMD EPYC), summing to 47 s.", "r²SCAN+rVV10 single point with band energies, 3 runs (8 atoms, 49 k-points, bands at 25 k-points): 10 to 11 s each on 4 vCPUs (AMD EPYC), summing to 32 s.", "Together these used 15 vCPU-minutes."]}}